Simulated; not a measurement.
{"formula": "VOF3", "space_group": "Cmc2_1", "property": "refractive index and optical absorption", "method": {"name": "r²SCAN+rVV10 by independent particles, moved to HSE06's gap, without excitons, local fields, phonons or spin–orbit coupling", "program": "dft", "known_error": "In our tests on 54 crystals with direct gaps over 1.2 eV, it missed the refractive index measured below the gap by 3% on average, while Abbe numbers were about a quarter too high, and absorption near the edge was often only half the measured."}, "notes": ["Local fields would lower the index and the absorption most for light polarised perpendicular to its layers. In our tests on four layered semiconductors, that index less the one within the layers was 0.2 to 0.6 too high, so a large birefringence may be half the real one, and a small one many times too small or of the wrong sign.", "The onsets share the error of HSE06's gap. In our tests on 35 oxides of early transition metals to which it gave over 4 eV, HSE06's gap was always wider than the measured one, mostly an edge of absorption, by 1.0 eV on average.", "Coordinates of k are in the reciprocal axes of the conventional cell.", "The remaining notes are on the crystal's structure and ground state.", "In our tests on thirteen oxides of pentavalent V, the gap in r²SCAN was from 13% narrower than the measured one to 30% wider, and more often wider."], "values": {"refractive_index_at_long_wavelengths": 1.89, "electronic_permittivity": 3.57, "refractive_index_at_589_nm": 1.94, "refractive_index_at_589_nm_by_polarisation": {"along a": 1.91, "along b": 1.97, "along c": 1.93}, "birefringence_at_long_wavelengths": 0.053, "birefringence_at_589_nm": 0.061, "abbe_number": 25, "onset_of_direct_absorption_at_1_per_μm_eV": 4.98, "onset_above_band_gap_eV": 0.02, "onset_of_direct_absorption_at_10_per_μm_eV": 5.09, "direct_absorption_at_589_nm_per_μm": 0, "efficiency_of_an_ideal_solar_cell_0.5_μm_thick_by_direct_absorption_percent": 0.0}, "structure": {"cell": {"a": 7.868, "b": 5.531, "c": 5.521}, "sites": [["V", "4a", 0, 0.2224, 0], ["O", "4a", 0, 0.0189, 0.2051], ["F", "4a", 0, 0.4925, 0.1669], ["F", "8b", 0.2114, 0.2446, 0.912]], "relaxed_in": "r²SCAN+rVV10", "starting_structure": "a calculated one from the Materials Project"}, "ground_state": {"method": "r²SCAN+rVV10", "program": "dft", "energy_above_hull_meV_per_atom": 12, "magnetic_order": "none"}, "notes_on_the_results": {"notes": ["Every transition is moved up by 1.31 eV, which makes the least direct gap 4.97 eV, as in HSE06. That is also its band gap, to within 0.02 eV.", "The transition across r²SCAN+rVV10's least direct gap, at a point near k = (0.6, 0.27, 0), is weak: its Kane energy 2|p|²/m is 0.06 eV, as a mean over polarisations (0.01 along a, 0.01 along b and 0.15 along c). No transition at that point up to 3.0 eV higher has a mean Kane energy of 1 eV.", "The polarisations' onsets lie close together: their spread, from where one reaches 1 per μm to where all do, is 0.07 eV.", "Up to 12 eV, the mean ε₂, smoothed by 0.1 eV, has peaks of 2.4 at 5.3 eV, 10 at 6.4 eV and 4.5 at 7.9 eV.", "The remaining notes are on the crystal's structure and ground state.", "The crystal's relaxation began in space group P2_1 with 10 atoms in the primitive cell, and ended within 0.03 Å of the higher symmetry of space group Cmc2_1.", "The crystal lies 12 meV per atom above another structure of this formula, one from our own calculations in space group P2_1/c."]}, "run_times": {"this_property": ["HSE06 single point with band energies (10 atoms, 40 k-points, bands at 10 k-points): 21 s on 16 vCPUs (AMD EPYC).", "r²SCAN+rVV10 single point with independent-particle optics (10 atoms, 128 k-points, 64-point k-mesh for the optics, 78 bands, k·p interpolation between the k-points): 35 s on 4 vCPUs (AMD EPYC).", "r²SCAN+rVV10 single point with independent-particle optics (10 atoms, 128 k-points, 1 k-point for the optics, 27 empty bands): 25 s on 4 vCPUs (AMD EPYC).", "Together these used 9.6 vCPU-minutes."]}}